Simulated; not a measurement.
{"formula": "C12H9NO3S2", "space_group": "P-1", "property": "electric field gradients and quadrupole couplings", "method": {"name": "r²SCAN+rVV10", "program": "dft", "known_error": "In our tests on 74 crystals, 83 quadrupole couplings of various elements lay typically 10% from the measured ones, and within 25% four times in five, though small ones can be far off."}, "notes": ["The gradients are for atoms at rest. Vzz is the tensor's principal value of largest size. A coupling is the size of eQVzz/h, for the isotope's tabulated quadrupole moment Q (Stone, IAEA, INDC(NDS)-0833, 2021). A site's number counts its element's sites in the structure's order.", "Our tests had no ²H, and no ¹⁴N in a molecule. Where water or a CH₃, NH₃ or NH₄ group turns, a measured coupling is an average, and can be far smaller.", "The remaining notes are on the crystal's structure and ground state.", "In a crystal of molecules, the gap in r²SCAN+rVV10 was typically 35 to 45% narrower than by G₀W₀ in our tests."], "caution": "Some of these results are doubtful; see the notes after them.", "values": {"sites": {"C1": {"Vzz_1e21_V_per_m2": -2.36, "asymmetry": 0.9}, "C2": {"Vzz_1e21_V_per_m2": -1.66, "asymmetry": 0.8}, "C3": {"Vzz_1e21_V_per_m2": -2.33, "asymmetry": 0.84}, "C4": {"Vzz_1e21_V_per_m2": 1.67, "asymmetry": 0.17}, "C5": {"Vzz_1e21_V_per_m2": 4.43, "asymmetry": 0.28}, "C6": {"Vzz_1e21_V_per_m2": 4.84, "asymmetry": 0.17}, "C7": {"Vzz_1e21_V_per_m2": -1.72, "asymmetry": 0.09}, "C8": {"Vzz_1e21_V_per_m2": 1.36, "asymmetry": 0.2}, "C9": {"Vzz_1e21_V_per_m2": -3.62, "asymmetry": 0.05}, "C10": {"Vzz_1e21_V_per_m2": 1.94, "asymmetry": 0.41}, "C11": {"Vzz_1e21_V_per_m2": -2.47, "asymmetry": 0.38}, "C12": {"Vzz_1e21_V_per_m2": 4.99, "asymmetry": 0.05}, "H1": {"Vzz_1e21_V_per_m2": 2.69, "asymmetry": 0.06, "isotope": "2H", "quadrupole_coupling_size_MHz": 0.186, "highest_NQR_line_MHz": 0.142}, "H2": {"Vzz_1e21_V_per_m2": 2.95, "asymmetry": 0.1, "isotope": "2H", "quadrupole_coupling_size_MHz": 0.204, "highest_NQR_line_MHz": 0.158}, "H3": {"Vzz_1e21_V_per_m2": 2.76, "asymmetry": 0.08, "isotope": "2H", "quadrupole_coupling_size_MHz": 0.191, "highest_NQR_line_MHz": 0.147}, "H4": {"Vzz_1e21_V_per_m2": 2.68, "asymmetry": 0.07, "isotope": "2H", "quadrupole_coupling_size_MHz": 0.185, "highest_NQR_line_MHz": 0.142}, "H5": {"Vzz_1e21_V_per_m2": 2.63, "asymmetry": 0.08, "isotope": "2H", "quadrupole_coupling_size_MHz": 0.182, "highest_NQR_line_MHz": 0.14}, "H6": {"Vzz_1e21_V_per_m2": 2.7, "asymmetry": 0.08, "isotope": "2H", "quadrupole_coupling_size_MHz": 0.187, "highest_NQR_line_MHz": 0.144}, "H7": {"Vzz_1e21_V_per_m2": 2.8, "asymmetry": 0.09, "isotope": "2H", "quadrupole_coupling_size_MHz": 0.193, "highest_NQR_line_MHz": 0.149}, "H8": {"Vzz_1e21_V_per_m2": 2.96, "asymmetry": 0.12, "isotope": "2H", "quadrupole_coupling_size_MHz": 0.205, "highest_NQR_line_MHz": 0.159}, "H9": {"Vzz_1e21_V_per_m2": 2.68, "asymmetry": 0.09, "isotope": "2H", "quadrupole_coupling_size_MHz": 0.185, "highest_NQR_line_MHz": 0.143}, "O1": {"Vzz_1e21_V_per_m2": 16.8, "asymmetry": 0.83, "isotope": "17O", "quadrupole_coupling_size_MHz": 10.4, "highest_NQR_line_MHz": 2.82}, "O2": {"Vzz_1e21_V_per_m2": 17.2, "asymmetry": 0.93, "isotope": "17O", "quadrupole_coupling_size_MHz": 10.6, "highest_NQR_line_MHz": 2.84}, "O3": {"Vzz_1e21_V_per_m2": 17.1, "asymmetry": 0.75, "isotope": "17O", "quadrupole_coupling_size_MHz": 10.6, "highest_NQR_line_MHz": 2.91}, "N": {"Vzz_1e21_V_per_m2": -7.57, "asymmetry": 0.36, "Vzz_axis": "towards a neighbouring C", "isotope": "14N", "quadrupole_coupling_size_MHz": 3.74, "highest_NQR_line_MHz": 3.14}, "S1": {"Vzz_1e21_V_per_m2": 18.0, "asymmetry": 0.78, "isotope": "33S", "quadrupole_coupling_size_MHz": 30.2, "highest_NQR_line_MHz": 16.6}, "S2": {"Vzz_1e21_V_per_m2": 17.6, "asymmetry": 0.63, "isotope": "33S", "quadrupole_coupling_size_MHz": 29.6, "highest_NQR_line_MHz": 15.7}}}, "structure": {"cell": {"a": 7.349, "b": 7.839, "c": 10.159, "alpha": 81.2, "beta": 72.7, "gamma": 87.57}, "sites": [["C", "2i", -0.0065, 0.3263, 0.2743], ["C", "2i", 0.0323, 0.9624, 0.745], ["C", "2i", 0.0854, 0.8383, 0.66], ["C", "2i", 0.1113, 0.326, 0.1393], ["C", "2i", 0.188, 0.7287, 0.4524], ["C", "2i", 0.2034, 0.556, 0.5362], ["C", "2i", 0.2112, 0.4682, 0.0441], ["C", "2i", 0.3164, 0.4733, 0.9042], ["C", "2i", 0.3417, 0.3357, 0.8271], ["C", "2i", 0.3549, 0.759, 0.9303], ["C", "2i", 0.3976, 0.6397, 0.8407], ["C", "2i", 0.4279, 0.1693, 0.3543], ["H", "2i", 0.0519, 0.7401, 0.4285], ["H", "2i", 0.0797, 0.0947, 0.7249], ["H", "2i", 0.1947, 0.4521, 0.4786], ["H", "2i", 0.3047, 0.7474, 0.3561], ["H", "2i", 0.336, 0.5464, 0.5645], ["H", "2i", 0.3203, 0.1352, 0.3082], ["H", "2i", 0.365, 0.1732, 0.465], ["H", "2i", 0.3926, 0.894, 0.9095], ["H", "2i", 0.457, 0.925, 0.6611], ["O", "2i", 0.0452, 0.5305, 0.6634], ["O", "2i", 0.2029, 0.8658, 0.5278], ["O", "2i", 0.5002, 0.6601, 0.7058], ["N", "2i", 0.3669, 0.2264, 0.7583], ["S", "2i", 0.1174, 0.1191, 0.096], ["S", "2i", 0.2155, 0.6694, 0.0924]], "relaxed_in": "r²SCAN+rVV10", "starting_structure": "a measured one from the Crystallography Open Database"}, "ground_state": {"method": "r²SCAN+rVV10", "program": "dft", "energy_above_hull_meV_per_atom": 326, "magnetic_order": "none"}, "notes_on_the_results": {"notes": ["By Löwdin's projections, N's p orbital along the axis of Vzz holds 1.49 electrons, and the two across it 1.13 each on average. These counts move charge from anions to cations, so they compare only between sites with like neighbours, and to about 0.03 electron. In our tests such counts followed large changes of a gradient, but not always those of about 10%.", "Where the asymmetry is near 1, Vzz's sign and axis say little.", "The remaining notes are on the crystal's structure and ground state.", "Its volume ends 7% smaller than in the measured structure from which it began. The calculation leaves out thermal and zero-point expansion."]}, "run_times": {"this_property": ["r²SCAN+rVV10 single point with electric field gradients (54 atoms, 75 k-points): 25 s on 16 vCPUs (AMD EPYC).", "r²SCAN+rVV10 single point (54 atoms, 75 k-points): 31 s on 16 vCPUs (AMD EPYC).", "Together these used 15 vCPU-minutes."]}}